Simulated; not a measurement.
{"formula": "PbHgBr4", "space_group": "C2/m", "property": "refractive index and optical absorption", "method": {"name": "r²SCAN+rVV10 by independent particles, moved to HSE06's gap, without excitons, local fields, phonons or spin–orbit coupling", "program": "dft", "known_error": "In our tests on 54 crystals with direct gaps over 1.2 eV, it missed the refractive index measured below the gap by 3% on average, while Abbe numbers were about a quarter too high, and absorption near the edge was often only half the measured."}, "notes": ["Local fields would lower the index and the absorption most for light polarised perpendicular to its layers. In our tests on four layered semiconductors, that index less the one within the layers was 0.2 to 0.6 too high, so a large birefringence may be half the real one, and a small one many times too small or of the wrong sign. If p, d or f levels of Pb and Hg form a band edge, spin–orbit coupling mixes them, which can brighten a weak or forbidden transition, though not one that parity forbids, and can shrink the spread between polarisations.", "The onsets share the error of HSE06's gap. In our tests on 150 semiconductors to which it gave 1 to 4 eV, HSE06 missed the measured gap by 0.3 eV on average, and was up to about 1 eV too narrow in ionic ones.", "In our tests on five halides of Tl or Pb, HSE06's gap with the coupling was 0.4 to 1.0 eV narrower than the measured one.", "Coordinates of k are in the reciprocal axes of the conventional cell."], "caution": "Some of these results are doubtful; see the notes after them.", "values": {"refractive_index_at_long_wavelengths": 2.2, "electronic_permittivity": 4.85, "refractive_index_at_589_nm": 2.32, "refractive_index_at_589_nm_by_polarisation": {"nearly perpendicular to the bc plane": 2.27, "along b": 2.32, "at 6° from c": 2.36}, "birefringence_at_long_wavelengths": 0.077, "birefringence_at_589_nm": 0.082, "abbe_number": null, "onset_of_direct_absorption_at_1_per_μm_eV": 3.14, "onset_above_band_gap_eV": 0.62, "onset_of_direct_absorption_at_10_per_μm_eV": 3.6, "direct_absorption_at_589_nm_per_μm": 0, "efficiency_of_an_ideal_solar_cell_0.5_μm_thick_by_direct_absorption_percent": 2.4}, "structure": {"cell": {"a": 14.442, "b": 4.208, "c": 7.342, "beta": 119.67}, "sites": [["Pb", "2a", 0, 0, 0], ["Hg", "2d", 0, 0.5, 0.5], ["Br", "4i", 0.1288, 0, 0.7763], ["Br", "4i", 0.3691, 0, 0.6801]], "relaxed_in": "r²SCAN+rVV10", "starting_structure": "a calculated one, made by putting other elements into a structure from the Materials Project or the Crystallography Open Database and relaxing it with the learned potential PET-OMat"}, "ground_state": {"method": "r²SCAN+rVV10", "program": "dft", "energy_above_hull_meV_per_atom": 46, "magnetic_order": "none"}, "notes_on_the_results": {"notes": ["Every transition is moved up by 0.67 eV, which makes the least direct gap 3.10 eV, as in HSE06. The band gap in HSE06 is 2.52 eV, and without phonons nothing is absorbed between the two.", "The transition across r²SCAN+rVV10's least direct gap, at a point near k = (0.06, 0, 0.06), is weak: its Kane energy 2|p|²/m is 0.32 eV, as a mean over polarisations. The first transition at that point whose mean Kane energy is 1 eV or more lies 0.77 eV higher.", "Some polarisation reaches 1 per μm at 3.11 eV, and at 3.20 eV all of them do, a spread of 0.09 eV. The first polarisation lies at 49° from a and the last at 10° from c, 81° apart.", "Up to 10 eV, the mean ε₂, smoothed by 0.1 eV, has peaks of 11 at 5.7 eV and 3.6 at 8.6 eV.", "The mean index rises by 0.0979 from 656 to 486 nm, for an Abbe number of 13.4, which doesn't count, since with phonons the crystal would absorb some of that light across its indirect gap.", "Sunlight (AM1.5G) offers 5.9 mA/cm² above the band gap of 2.52 eV, of which a film 500 nm thick on a mirror, with no reflection at its front, absorbs 1.2 by direct transitions. With only the radiative loss of a perfect absorber with that gap, a film's efficiency would be 2.4%. With so indirect a gap a real film also absorbs with a phonon's help, as silicon does, and could be far more efficient.", "Spin–orbit coupling, which is left out, narrows the least direct gap by 0.06 eV, and may move the onsets by as much.", "The remaining notes are on the crystal's structure and ground state.", "Spin–orbit coupling narrows the gap in r²SCAN+rVV10 little, if at all. In our tests on such compounds of Pb, Bi or Po, that gap was typically 20 to 30% narrower than HSE06's, which may itself be too wide."]}, "run_times": {"this_property": ["HSE06 single point with band energies (6 atoms, 48 k-points, bands at 7 k-points): 14 s on 16 vCPUs (Intel Xeon).", "r²SCAN+rVV10 single point with independent-particle optics (6 atoms, 96 k-points, 48-point k-mesh for the optics, 66 bands, k·p interpolation between the k-points): 42 s on 4 vCPUs (Intel Xeon).", "r²SCAN+rVV10 single point with independent-particle optics (6 atoms, 96 k-points, 1 k-point for the optics, 13 empty bands): 21 s on 4 vCPUs (Intel Xeon).", "Together these used 7.9 vCPU-minutes."]}}